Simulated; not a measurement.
{"formula": "CrPSe2S2", "space_group": "C2/m", "property": "relaxed structure and formation energy", "method": {"name": "r²SCAN+rVV10", "program": "dft", "known_error": "On layered crystals in our tests, it missed measured formation enthalpies by 0.08 eV per atom and volumes by 1.9% on average. Its competing phases and elements may have used one too. Put on one zero, their energies agreed within 0.13 meV per atom in nine of ten, but about one magnetic run in fifty ended in another state."}, "notes": ["A learned potential took the relaxation's first steps, and DFT finished it. No distortion of lower symmetry was looked for, except any that an order of spins or orbitals brings, so the crystal may be unstable against one.", "The hull is built from a list of measured and predicted phases of these elements, in the same method. Most of those were relaxed by a learned potential and then loosely by DFT, which in a few left the potential's cell as it was.", "In our tests the cohesive energies of 22 transition metals missed by 0.4 eV per atom on average, and a compound carries its elements' errors in proportion.", "A label such as Se1 counts that element's sites, in the structure's order.", "Our list of phases has no other structure of this formula, so none was compared.", "Its gap is called direct or indirect in the zone of the magnetic cell, which is twice as large as the crystal's primitive cell and folds its bands.", "Without a U, the gap in r²SCAN+rVV10 of a compound with moments on an open d shell can be several times too narrow.", "r²SCAN+rVV10 can choose the wrong magnetic order, or give one to a crystal that really has none."], "values": {"formation_energy_eV_per_atom": -0.53, "energy_above_hull_meV_per_atom": 0, "cohesive_energy_eV_per_atom": 3.67, "band_gap_eV": 1.16, "gap_is_direct": true, "least_direct_gap_eV": 1.16, "density_g_per_cm3": 3.85, "volume_Å3_per_atom": 21.92, "magnetic_order": "antiferromagnetic", "kind_of_order_is_decided_in_this_method": true, "net_moment_μB_per_formula_unit": 0.0, "dimensions_of_bonding": 2, "is_polar": false, "nearest_neighbours_Å": {"P–S": 2.03, "P–Se": 2.24, "Cr–S": 2.4}, "neighbours": {"Cr": "2 S at 2.40 Å and 4 Se (2 at 2.55 and 2 at 2.58 Å) [CrS₂Se₄ octahedron, angles 83 to 98°]", "P": "2 S at 2.03 Å (115° apart) and 2 Se at 2.24 and 2.25 Å", "Se1": "1 P at 2.24 Å and 2 Cr at 2.55 Å", "Se2": "1 P at 2.25 Å and 2 Cr at 2.58 Å", "S": "1 P at 2.03 Å and 1 Cr at 2.40 Å (P–S–Cr 89°)"}, "shortest_distances_of_other_pairs_Å": {"Cr–Cr": 3.66}, "lowest_mixture_of_other_formulas": [{"formula": "CrPSeS3", "space_group": "C2/m", "share_of_atoms": 0.667, "formation_energy_eV_per_atom": -0.577, "structure_is_from": "OQMD"}, {"formula": "CrPSe4", "space_group": "C2/m", "share_of_atoms": 0.333, "formation_energy_eV_per_atom": -0.424, "structure_is_by_analogy": true}], "energy_above_that_mixture_meV_per_atom": -4}, "structure": {"cell": {"a": 11.299, "b": 7.524, "c": 6.19, "beta": 91.71}, "sites": [["Cr", "4g", 0, 0.2436, 0], ["P", "4i", 0.2017, 0, 0.8396], ["Se", "4i", 0.1282, 0, 0.172], ["Se", "4i", 0.3985, 0, 0.7896], ["S", "8j", 0.1352, 0.2276, 0.7098]], "relaxed_in": "r²SCAN+rVV10", "before_relaxation": {"source": "a calculated one from the Open Quantum Materials Database", "space_group": "C2/m", "cell": {"a": 11.34, "b": 7.575, "c": 6.518, "beta": 91.88}, "sites": [["Cr", "4g", 0, 0.2435, 0], ["P", "4i", 0.2016, 0, 0.845], ["Se", "4i", 0.1273, 0, 0.1628], ["Se", "4i", 0.4001, 0, 0.7981], ["S", "8j", 0.1335, 0.2273, 0.7228]]}}, "notes_on_the_results": {"notes": ["Through its 4 Se and 2 S, Cr shares edges with 2 Cr and 2 P, and corners with 2 P. Through its 2 Se and 2 S, P shares edges with 2 Cr, and corners with 2 Cr.", "The strongest bonds, judged by their lengths, form layers, and the shortest contact between those is Se–S at 3.72 Å.", "The formation energy is relative to antiferromagnetic bcc Cr, black P (measured enthalpies usually start from red P or else from white P, which lies higher), trigonal Se and orthorhombic S₈."]}, "run_times": {"relaxation_and_ground_state": ["The learned potential PET-OMat, first guess at the structure, which DFT may not use (12 atoms): 8 s on 4 vCPUs (AMD EPYC).", "r²SCAN+rVV10 single point, 7 runs (12 atoms): from 7 s (32 k-points, light settings) to 18 s (36 k-points, spin-polarised) on 4 vCPUs (AMD EPYC), summing to 88 s.", "r²SCAN+rVV10 single point, 11 runs (spin-polarised, light settings): from 6 s (24 atoms, 16 k-points) to 14 s (48 atoms, 12 k-points) on 16 vCPUs (AMD EPYC), summing to 1.7 min.", "r²SCAN+rVV10 relaxation, 5 runs (spin-polarised): from 9 s (12 atoms, 32 k-points, 2 steps) to 21 s (24 atoms, 80 k-points, 2 steps) on 16 vCPUs (AMD EPYC), summing to 81 s.", "r²SCAN+rVV10 single point with band energies, 2 runs (24 atoms, 80 k-points, spin-polarised): 21 s (bands at 18 k-points) and 2.4 min (bands at 54 k-points) on 16 vCPUs.", "Together these used 98 vCPU-minutes."]}}